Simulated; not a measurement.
{"formula": "Hf4FeP", "space_group": "P4/mcc", "property": "plasma frequency and Fermi velocity", "method": {"name": "r²SCAN", "program": "The DFT code and BoltzTraP2 26.3.1", "known_error": "In our tests on 28 metals, its plasma frequencies missed the measured ones by 13% in the median and were mostly too high, most of all in the magnets Fe and FeSn, at 1.7 and 2.6 times the measured."}, "notes": ["BoltzTraP2 interpolated the bands from 4158 irreducible k-points. The sums over the Fermi surface are at 300 K, without spin–orbit coupling. The plasma frequency is Drude's, unscreened. All electrons are taken to have one mean free path λ, which isn't calculated. Correlations that make electrons heavier are left out.", "These are the figures of the magnetic order that is given, and can change much with that order.", "The remaining notes are on the crystal's structure and ground state.", "r²SCAN puts the magnetic metals Cr, Fe and Co too low in energy beside many of their compounds, so one that has been made can seem unstable, most of all where that element is among its competing phases.", "r²SCAN can give a metal moments that are too large, or that the real one lacks, and can choose the wrong order."], "structure": {"cell": {"a": 6.405, "c": 5.277}, "sites": [["Hf", "8m", 0.1599, 0.3358, 0], ["Fe", "2a", 0, 0, 0.25], ["P", "2c", 0.5, 0.5, 0.25]], "relaxed_in": "r²SCAN", "starting_structure": "a calculated one from the Materials Project"}, "values": {"plasma_frequency_eV": 2.83, "rms_fermi_velocity_1e5_m_per_s": 2.83, "resistivity_times_mean_free_path_1e-16_ohm_m2": 20.3, "lowest_plasma_frequency_eV": 2.15, "highest_plasma_frequency_eV": 3.85, "resistivity_times_mean_free_path_along_best_axis_1e-16_ohm_m2": 13.0, "resistivity_times_mean_free_path_along_worst_axis_1e-16_ohm_m2": 28.3, "spin_polarisation_of_current_percent": 13}, "ground_state": {"method": "r²SCAN", "program": "dft", "energy_above_hull_meV_per_atom": 120, "magnetic_order": "ferromagnetic"}, "notes_on_the_results": {"notes": ["The plasma frequency is 2.15 eV in the ab plane and 3.85 along c, with a root mean square of 2.83.", "The resistivity times λ is 28.3 × 10⁻¹⁶ Ω m² in the ab plane and 13.0 along c, with a harmonic mean of 20.3.", "The mean plasma frequency is 2.13 eV for the majority spin and 1.86 eV for the minority spin, which add in squares. In these sums the two spins have 0.30 and 0.39 states per eV and atom, with root-mean-square velocities of 3.25 and 2.47 × 10⁵ m/s. With one relaxation time, the current's spin polarisation is 13%, in favour of the majority spin."]}, "run_times": {"this_property": ["r²SCAN single point with band energies, 19 runs (12 atoms, 384 k-points, spin-polarised): from 23 s (bands at 42 k-points) to 2.2 min (bands at 320 k-points) on 16 vCPUs, summing to 21 min.", "BoltzTraP2, band interpolation and Boltzmann transport, 5 runs (12 atoms): from 5 s (17 bands, 42 irreducible k-points) to 21 s (18 bands, 1,518 irreducible k-points) on 4 vCPUs (AMD EPYC), summing to 45 s.", "BoltzTraP2, band interpolation and Boltzmann transport (12 atoms, 18 bands, 4,158 irreducible k-points): 90 s on 32 vCPUs (Intel Xeon).", "Together these used 6.4 vCPU-hours."]}}